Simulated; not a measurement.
{"formula": "NaZnP", "space_group": "P4/nmm", "property": "point defect", "of": {"defect": "Fe on Zn's site"}, "method": {"name": "DD-RSH-CAM supercell at one k-point, with the atoms held where r²SCAN left them after a search in PBEsol, and corrected for its size", "program": "VASP 6.6.1, with our DFT code for the band gap and the permittivities, and pydefect 0.10.1 for the correction", "known_error": "Only four levels of V to Ni in semiconductors were checked, which were 0.5 eV from measured ones on average and up to 1.2."}, "notes": ["Charges from +4 to −4 were calculated, in a supercell of 48 atoms whose images lie 10.6 Å apart. There, at one mean-value k-point, away from Γ, VASP relaxed 42 defect structures with PBEsol, and then, with r²SCAN, the best at each charge that the defect held. A relaxation stops, often at its first step in the second functional, once it is predicted to gain under 4 meV more in the first or 8 meV in the second, and that gain is counted. One that runs out of steps may have up to 50 meV left. The size correction (after Kumagai and Oba) uses a static permittivity of 10.8 to 18.2 by axis.", "VASP then ran DD-RSH-CAM on four of the defect's structures and on the perfect cell, with the atoms held. Those are the states that were stable in r²SCAN or might become so, with any other spin that lay lowest in PBEsol but that neither of the two could hold, and the hybrid hasn't tested any other charge. The valence-band top is the perfect cell's highest level, moved by r²SCAN's step from its k-point to the true top, and the gap of 2.2 eV is DD-RSH-CAM's by our DFT code. DD-RSH-CAM's share of exact exchange falls from 100% at short range to 13% at long range, which is the inverse of the crystal's electronic permittivity, and is half way between at 0.4 Å.", "Where Fe has a partly filled d or f shell, its levels are less sure, since its structures and spins come from semilocal functionals, and a hybrid too can misplace such a shell.", "An electron that might trap itself beside it wasn't sought. Only the nearest neighbours are listed, so longer bonds may be left out.", "The remaining notes are on the crystal's structure and ground state.", "A real form can lie above another if it is made at high pressure or temperature. DFT can also misrank two forms, as r²SCAN puts rutile above anatase, and hcp Co above bcc.", "The gap in r²SCAN is typically 20 to 30% too narrow, by our tests."], "caution": "The crystal's structure or ground state is in some doubt; see the notes after the results.", "structure": {"origin_choice": 2, "cell": {"a": 4.03, "c": 6.864}, "sites": [["Na", "2c", 0.25, 0.25, 0.3552], ["Zn", "2a", 0.75, 0.25, 0], ["P", "2c", 0.25, 0.25, 0.7886]], "relaxed_in": "r²SCAN", "starting_structure": "a calculated one from the Materials Project"}, "values": {"host_band_gap_eV": 2.15, "stable_charges": [1, 0], "transition_levels": [{"charges": "+1/0", "above_valence_band_eV": 0.14, "below_conduction_band_eV": 2.01}]}, "ground_state": {"method": "r²SCAN", "program": "our DFT code", "energy_above_hull_meV_per_atom": 21, "magnetic_order": "none"}, "notes_on_the_results": {"notes": ["As the Fermi level rises through the gap, the defect's charge goes from +1 to 0. (+1/0) lies 0.14 eV above the valence-band top and 2.01 eV below the conduction-band bottom. No negative state was found to be stable in the gap (though −1 misses by under 0.01 eV).", "Counting from the valence-band top, the study from r²SCAN's energies, in HSE06's gap of 1.8 eV, has (+1/0) at 0.51 eV; (0/−1) at 1.22 eV. That puts (+1/0) 1.25 eV and (0/−1) 0.55 eV below HSE06's conduction-band bottom.", "At a charge of 0, with four unpaired electrons and 97% of the atoms' spin on one Fe, it has 4 P at 2.47 Å and 4 Zn at 2.82 to 2.84 Å, where Zn had 4 P at 2.48 Å and 4 Zn at 2.85 Å. At a charge of +1, with five unpaired electrons and 91% of the atoms' spin on one Fe, it has 4 P at 2.40 Å and 4 Zn at 2.86 Å, where Zn had 4 P at 2.48 Å and 4 Zn at 2.85 Å.", "In DD-RSH-CAM some of the charge is in a band at a charge of −2, so that state is left out.", "The remaining notes are on the crystal's structure and ground state.", "The crystal lies 21 meV per atom above another structure of this formula, one built by analogy with a form of KZnP, in space group P6_3/mmc."]}, "run_times": {"this_property": ["Our DFT code, r²SCAN DFPT permittivity and Born charges with their ground state (6 atoms, 192 k-points, 1,352-point k-mesh for the density and further k-points of its own for the field's response): 76 s on 4 vCPUs (AMD EPYC).", "Our DFT code, RPA@r²SCAN dielectric matrix at one q-point with its ground state (6 atoms, 4 k-points, 1,001 empty bands, 150 eV screening cutoff): 10 s on 16 vCPUs (AMD EPYC).", "Our DFT code, DD-RSH-CAM single point (6 atoms, 128 k-points): 18 s on 16 vCPUs (AMD EPYC).", "Our DFT code, DD-RSH-CAM's screened stand-in single point with band energies (6 atoms, 128 k-points, bands at 3 k-points): 50 s on 16 vCPUs (AMD EPYC).", "Our DFT code, r²SCAN single point (6 atoms, 96 k-points): 4 s on 4 vCPUs (AMD EPYC).", "Our DFT code, HSE06 single point with band energies (6 atoms, 128 k-points, bands at 3 k-points): 28 s on 16 vCPUs (AMD EPYC).", "Our DFT code, r²SCAN single point with band energies (6 atoms, 245 k-points, bands at 4 k-points): 4 s on 4 vCPUs (AMD EPYC).", "Our DFT code, r²SCAN DFPT Γ-point phonons, permittivity and Born charges with their ground state (6 atoms, 192 k-points, 1,352-point k-mesh for the density and further k-points of its own for the field's response): 36 s on 16 vCPUs (Intel Xeon).", "pydefect, finite-size charge corrections, 49 runs: 2 to 3 s each on 4 vCPUs, summing to 1.9 min.", "Its runs, timed or not, include those on the perfect crystal, and the semilocal search for the defect's structures."]}}